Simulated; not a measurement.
{"formula": "HfIr2Pt", "space_group": "P4/mmm", "property": "plasma frequency and Fermi velocity", "method": {"name": "r²SCAN", "program": "The DFT code and BoltzTraP2 26.3.1", "known_error": "In our tests on 28 metals, its plasma frequencies missed the measured ones by 13% in the median and were mostly too high, most of all in the magnets Fe and FeSn, at 1.7 and 2.6 times the measured."}, "notes": ["BoltzTraP2 interpolated the bands from 294 irreducible k-points. The sums over the Fermi surface are at 300 K, without spin–orbit coupling. The plasma frequency is Drude's, unscreened. All electrons are taken to have one mean free path λ, which isn't calculated. Correlations that make electrons heavier are left out."], "values": {"plasma_frequency_eV": 5.46, "rms_fermi_velocity_1e5_m_per_s": 6.63, "resistivity_times_mean_free_path_1e-16_ohm_m2": 11.5, "lowest_plasma_frequency_eV": 5.05, "highest_plasma_frequency_eV": 5.65, "resistivity_times_mean_free_path_along_best_axis_1e-16_ohm_m2": 10.7, "resistivity_times_mean_free_path_along_worst_axis_1e-16_ohm_m2": 13.5}, "structure": {"cell": {"a": 3.984, "c": 3.906}, "sites": [["Hf", "1a", 0, 0, 0], ["Ir", "2e", 0, 0.5, 0.5], ["Pt", "1c", 0.5, 0.5, 0]], "relaxed_in": "r²SCAN", "starting_structure": "a calculated one from the Alexandria database"}, "ground_state": {"method": "r²SCAN", "program": "dft", "energy_above_hull_meV_per_atom": 9, "magnetic_order": "none"}, "notes_on_the_results": {"notes": ["The plasma frequency is 5.65 eV in the ab plane and 5.05 along c, with a root mean square of 5.46. On their own k-mesh, these sums have 0.40 states per eV and atom at the Fermi level.", "The resistivity times λ is 10.7 × 10⁻¹⁶ Ω m² in the ab plane and 13.5 along c, with a harmonic mean of 11.5."]}, "run_times": {"this_property": ["r²SCAN single point with band energies, 3 runs (4 atoms, 686 k-points): from 12 s (bands at 120 k-points) to 17 s (bands at 320 k-points) on 4 vCPUs (AMD EPYC), summing to 45 s.", "BoltzTraP2, band interpolation and Boltzmann transport, 2 runs (4 atoms, 5 bands): 14 s (120 irreducible k-points) and 14 s (294 irreducible k-points) on 4 vCPUs (AMD EPYC).", "Together these used 4.9 vCPU-minutes."]}}